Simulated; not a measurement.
{"formula": "CdZn7Se8", "space_group": "F-43m", "property": "point defect", "of": {"defect": "Cd on Zn's site", "site": ["Zn", "4b", 0.5, 0.5, 0.5]}, "method": {"name": "DD-RSH-CAM supercell at one k-point, with the atoms held where r²SCAN left them after a search in PBEsol, and corrected for its size", "program": "VASP 6.6.1, with our DFT code for the band gap and the permittivities, and pydefect 0.10.1 for the correction", "known_error": "This sort of defect wasn't checked systematically, but donors' levels deeper than 0.1 eV were 0.4 eV from measured ones on average, and anion vacancies' 0.2 eV."}, "notes": ["An electron that might trap itself beside it wasn't sought. Only the nearest neighbours are listed, so longer bonds may be left out.", "The remaining notes are on the crystal's structure and ground state.", "The gap in r²SCAN is typically 20 to 30% too narrow, by our tests."], "structure": {"cell": {"a": 11.452}, "sites": [["Cd", "4a", 0, 0, 0], ["Zn", "4b", 0.5, 0.5, 0.5], ["Zn", "24g", 0.0007, 0.25, 0.25], ["Se", "16e", 0.3749, 0.3749, 0.3749], ["Se", "16e", 0.8692, 0.8692, 0.8692]], "relaxed_in": "r²SCAN", "starting_structure": "an ordered model of a disordered alloy, made by putting other elements into a structure from the Materials Project or the Crystallography Open Database and relaxing it with the learned potential PET-OMat"}, "values": {"host_band_gap_eV": 2.83, "stable_charges": [0], "transition_levels": []}, "ground_state": {"method": "r²SCAN", "program": "our DFT code", "energy_above_hull_meV_per_atom": 12, "magnetic_order": "none"}, "notes_on_the_results": {"notes": ["Charges from +2 to −2 were calculated, in a supercell of 64 atoms whose images lie 11.5 Å apart. There, at one mean-value k-point, away from Γ, VASP relaxed 16 defect structures with PBEsol, and then, with r²SCAN, the best at each charge that the defect held. A relaxation stops, often at its first step in the second functional, once it is predicted to gain under 4 meV more in the first or 8 meV in the second, and that gain is counted. One that runs out of steps may have up to 50 meV left. The size correction (after Kumagai and Oba) uses a static permittivity of 9.6. Of two sites it is on the one that is lowest at a charge of 0, by 0.08 eV in PBEsol. Its other charges were started only there, and on another site its levels may differ.", "VASP then ran DD-RSH-CAM on two of the defect's structures and on the perfect cell, with the atoms held. Those are the states that were stable in r²SCAN or might become so, and the hybrid hasn't tested any other charge. The valence-band top is the perfect cell's highest level, moved by r²SCAN's step from its k-point to the true top, and the gap of 2.8 eV is DD-RSH-CAM's by our DFT code. DD-RSH-CAM's share of exact exchange falls from 100% at short range to 16% at long range, which is the inverse of the crystal's electronic permittivity, and is half way between at 0.4 Å.", "The defect is neutral at every Fermi level, with no level found in the gap. No positive state was found to be stable in the gap. No negative state was found to be stable in the gap.", "Counting from the valence-band top, the study from r²SCAN's energies, in HSE06's gap of 2.2 eV, has no level in the gap.", "At a charge of 0, it has 4 Se at 2.63 Å, where Zn had 4 Se at 2.48 Å."]}, "run_times": {"this_property": ["Our DFT code, r²SCAN DFPT permittivity and Born charges with their ground state (16 atoms, 4×4×4 k-mesh, 4×4×4 k-mesh for the density and further k-points of its own for the field's response): 30 s on 16 vCPUs (AMD EPYC).", "Our DFT code, RPA@r²SCAN dielectric matrix at one q-point with its ground state (16 atoms, 1 k-point, 1,566 empty bands, 150 eV screening cutoff): 35 s on 16 vCPUs (AMD EPYC).", "Our DFT code, DD-RSH-CAM single point (16 atoms, 3×3×3 k-mesh): 33 s on 16 vCPUs (AMD EPYC).", "Our DFT code, r²SCAN single point (16 atoms, 3×3×3 k-mesh): 6 s on 4 vCPUs (AMD EPYC).", "Our DFT code, HSE06 single point (16 atoms, 3×3×3 k-mesh): 28 s on 16 vCPUs (AMD EPYC).", "Our DFT code, r²SCAN single point with band energies (16 atoms, 4×4×4 k-mesh, bands at 4 k-points): 8 s on 4 vCPUs (AMD EPYC).", "Our DFT code, r²SCAN DFPT Γ-point phonons, permittivity and Born charges with their ground state (16 atoms, 4×4×4 k-mesh, 4×4×4 k-mesh for the density and further k-points of its own for the field's response): 78 s on 16 vCPUs (AMD EPYC).", "pydefect, finite-size charge corrections, 15 runs: 2 to 3 s each on 4 vCPUs (AMD EPYC), summing to 39 s.", "Its runs, timed or not, include those on the perfect crystal, and the semilocal search for the defect's structures."]}}